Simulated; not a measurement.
{"material": "amorphous Hf₆₆Al₂₀La₁₄ oxide", "family": "amorphous high-κ oxides", "design": {"base": "Hf", "second": "La", "second_percent": 14, "third": "Al", "third_percent": 20, "fourth": null, "fourth_percent": 0, "nitrogen": 0}, "nominal_atomic_percent": {"Al": 7.07, "Hf": 23.32, "La": 4.95, "O": 64.66}, "method": "The learned potential PET-MAD-S 1.6 cooled 6 melts of about 100 atoms (starting temperature 4200 to 4500 K) at 92 to 98 K/ps, with its pressure corrected to DFT's, to 45% of their starting temperature, and then to 300 K in a few ps. r²SCAN+rVV10 then relaxed each glass's atoms and volume at 0 K. Springs kept the hot anions from pairing. So fast a quench leaves more disorder than a real glass has, and the composition may really crystallise or unmix. VASP then calculated the cells in r²SCAN+rVV10 at one k-point, without spin. A cell counts as relaxed if no force is over 0.15 eV/Å. A learned potential proposes how the ions follow a strain or a field, and directions in which it slides are pinned. That can leave one cell's modulus a fifth too high. The moduli are Voigt's averages, an upper bound. Neighbours are counted within 1.32 times the cation's usual distance to its three nearest anions, and their means are over the cations. The mean bond length averages each kind of bond's median. The formation energy is from the elements' crystals and molecules, whose runs had their own cutoff and k-meshes, with no correction. The electrons' responses are plain r²SCAN's. The spectrum is of independent electrons on a finer mesh, with the empty bands raised by HSE06's shift. Tauc's line is fitted where α is 30,000 to 200,000 per cm, and no gap is given where it ends well below the cells' lowest transitions. The index is at 633 nm, from ε∞ in a finite field, with that spectrum's dispersion.", "check_against_measurements": {"summary": "Against measurements on dense films and bulk glasses of oxides and oxynitrides, this method's mean error, and its root-mean-square error in a change, were: density 1% low and 5% (45 cases); Young's modulus 18% low and 21% (29 cases); index 1% high and 3% (34 cases); dielectric constant κ 3% low and 37% (76 cases); Tauc gap 13% low and 23% (31 cases, and 1 with no value). Over amorphous materials of all sorts, they were 1% high and 2% for 50 bond lengths, and 1% high and 13% for 53 coordination numbers. No formation energy or thermal conductivity was compared.", "properties": {"density": {"bar": "met", "least_change_taken_as_resolved": "12%"}, "Young's modulus": {"bar": "missed, with an error in a change of 21% (23% among films), against a bar of 11% and 64% for predicting no change", "least_change_taken_as_resolved": "26%"}, "refractive index": {"bar": "missed, with an error in a change of 4.1% among films, against a bar of 3.5% and 19% for predicting no change", "least_change_taken_as_resolved": "7%"}, "dielectric constant κ": {"bar": "missed, with an error in a change of 37% (45% among films), against a bar of 15% and 90% for predicting no change", "least_change_taken_as_resolved": "57%"}, "Tauc gap": {"bar": "missed, with an error in a change of 23%, against a bar of 9% and 39% for predicting no change", "least_change_taken_as_resolved": "26%"}, "mean bond length": {"bar": "missed, with an error in a change of 2.7% among films, against a bar of 2% and 22% for predicting no change", "least_change_taken_as_resolved": "4%"}, "mean coordination number": {"bar": "missed, with an error in a change of 13% (15% among films), against a bar of 10% and 69% for predicting no change", "least_change_taken_as_resolved": "17%"}}}, "density_g_per_cm3": {"mean": 8.038, "standard_error": 0.047, "cells": 6}, "youngs_modulus_gpa": {"mean": 138.593, "standard_error": 5.102, "cells": 6}, "refractive_index": {"mean": 2.017, "standard_error": 0.004, "cells": 4}, "static_dielectric_constant": {"mean": 19.574, "standard_error": 0.64, "cells": 4}, "tauc_gap_ev": {"mean": 5.691, "standard_error": 0.053, "cells": 4}, "mean_coordination": {"mean": 6.237, "standard_error": 0.036, "cells": 6}, "mean_bond_length_angstrom": {"mean": 2.136, "standard_error": 0.003, "cells": 6}, "formation_energy_ev_per_atom": {"mean": -3.662, "standard_error": 0.003, "cells": 6}, "reuss_lower_bound_on_youngs_modulus_gpa": 126.111, "neighbours": {"Al": {"O": {"number": 4.643, "median_distance_angstrom": 1.8}}, "Hf": {"O": {"number": 6.331, "median_distance_angstrom": 2.103}}, "La": {"O": {"number": 8.033, "median_distance_angstrom": 2.526}}, "O": {"Al": {"number": 0.505, "median_distance_angstrom": 1.8}, "Hf": {"number": 2.28, "median_distance_angstrom": 2.103}, "La": {"number": 0.624, "median_distance_angstrom": 2.526}}}, "spectrum": {"note": "Near and below the gap it includes the defect states that so fast a quench leaves.", "photon_energy_ev": [4.7, 5.2, 5.7, 6.2, 6.7, 7.2, 7.7, 8.2, 8.7], "epsilon_2": [0.0, 0.004, 0.039, 0.369, 1.338, 2.864, 4.072, 4.776, 4.989]}, "notes_on_the_results": {"remarks": ["HSE06's highest filled and lowest empty levels at Γ, which may be a defect's, lie 5.51, 5.13, 5.59, 5.67 eV apart in the cells. It puts the six levels on each side of the gap 1.16 eV further apart, on average, than r²SCAN does.", "Tauc's line is fitted to the cells' mean r²SCAN spectrum of independent electrons, raised by that much, where α is 30,000 to 200,000 cm⁻¹. α first reaches 10,000 cm⁻¹ at 5.85 eV and 100,000 cm⁻¹ at 6.50 eV.", "The cells' own indices are 2.012, 2.018, 2.009, 2.029, and those cells' mean density is 7.987 g/cm³."]}, "run_times": ["melt and quench on the learned potential PET-MAD-S 1.6 (with VASP's single points, to correct its pressure), 6 runs (99 to 102 atoms): 3,931 to 10,403 s each on 4 vCPUs (AMD EPYC, Intel Xeon).", "r²SCAN+rVV10 relaxation in VASP, 6 runs (99 to 102 atoms): 362 to 1,245 s each on 16 vCPUs (AMD EPYC, Intel Xeon).", "r²SCAN response to a field in VASP, 4 runs (99 to 102 atoms): 2,077 to 2,662 s each on 16 vCPUs (AMD EPYC, Intel Xeon).", "r²SCAN+rVV10 force constants in VASP, 4 runs (99 to 102 atoms): 774 to 1,088 s each on 16 vCPUs (AMD EPYC, Intel Xeon).", "r²SCAN+rVV10 elastic constants in VASP, 6 runs (99 to 102 atoms): 927 to 2,725 s each on 16 vCPUs (AMD EPYC, Intel Xeon).", "HSE06 levels in VASP, 4 runs (99 to 102 atoms): 178 to 327 s each on 16 vCPUs (AMD EPYC, Intel Xeon).", "r²SCAN optical spectrum in VASP, 4 runs (99 to 102 atoms): 744 to 1,043 s each on 16 vCPUs (AMD EPYC, Intel Xeon)."]}